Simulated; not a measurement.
{"formula": "RbI", "space_group": "Fm-3m", "property": "relaxed structure and ground state", "method": {"name": "r²SCAN+D4", "program": "dft", "in_general": "The crystal is relaxed with density functional theory in a plane-wave PAW code, using r²SCAN+D4, with spin. That is r²SCAN, a meta-GGA functional, with the D4 correction for dispersion forces. DFT starts from a learned potential's guess (PET-MAD or PET-OMat) where that lies near the starting structure, and from the starting structure too where the guess goes far. A few collinear magnetic orders are tried wherever a moment survives, and the relaxation keeps the starting symmetry unless such an order lowers it. All this is at 0 K, for perfectly ordered crystals, without zero-point energy, spin–orbit coupling or a Hubbard U. D4 adds an attraction between pairs of atoms, whose strength goes by their elements, their numbers of neighbours and their estimated charges, and a term for triples. For many elements the pairs' strength can change abruptly with the number of neighbours, which put steps of up to 40 meV per atom in the energies of their measured crystals as we scaled the cells. Such steps turned up with Be, Na, Mg, K, Ca, Cr, Mn, Fe, Co, Ni, Rb, Sr, Tc, Ru, Pd, In, Sn, Cs, Ba, Eu, Re, Os, Tl and Pb, though seldom with some of them. Smaller ones, of up to about 7 meV per atom, also turned up with some of the other elements, most often Mo and W.", "caveats": ["Spin–orbit coupling, which is left out, may narrow this gap. In our tests on 207 iodides, pooled over methods from PBE and r²SCAN to hybrids and G₀W₀, it took 0.2 eV off the gap in the median, and up to 0.5."]}, "notes": ["The dispersion term of r²SCAN+D4 can change abruptly with an atom's number of neighbours. As we scaled measured crystals' cells, this put steps of up to 11 meV per atom in the energies of some with Rb. We didn't check this crystal or its elements' references for such a step. One could make its cell and energy wrong."], "structure": {"cell": {"a": 7.361}, "sites": [["Rb", "4a", 0, 0, 0], ["I", "4b", 0.5, 0.5, 0.5]], "relaxed_in": "r²SCAN+D4", "starting_structure": "a measured one from the Crystallography Open Database", "before_relaxation": {"space_group": "Fm-3m", "cell": {"a": 7.329}, "sites": [["Rb", "4a", 0, 0, 0], ["I", "4b", 0.5, 0.5, 0.5]]}}, "values": {"volume_Å3_per_atom": 49.85, "density_g_per_cm3": 3.54, "formation_energy_eV_per_atom": -1.712, "band_gap_eV": 4.49, "least_direct_gap_eV": 4.49, "magnetic_order": "none"}, "measured": ["Measured at an unlisted temperature: a = 7.342 Å (Wyckoff, Crystal Structures, volume 1, 1963; COD 9008710). The relaxed volume is 0.8% larger.", "The calculation began from the structure of COD 9009738 (the Crystallography Open Database).", "That cell is probably in kX units, and so 0.2% too short, which makes its volume 0.6% too small."], "notes_on_the_results": {"notes": ["Relaxed RbI: space group Fm-3m, 2 atoms in the primitive cell, 49.85 Å³ per atom, 3.54 g/cm³", "Neighbours: Rb has 6 I at 3.68 Å [RbI₆ octahedron]. I has 6 Rb at 3.68 Å.", "Formation energy: −1.712 eV per atom, from bcc Rb (space group Im-3m) and solid I₂ (space group Cmce).", "Magnetism: no moments survive from a start with parallel spins.", "Band gap (r²SCAN+D4): 4.49 eV, direct, at Γ. Spin–orbit coupling, which is left out, may narrow this gap. In our tests on 207 iodides, pooled over methods from PBE and r²SCAN to hybrids and G₀W₀, it took 0.2 eV off the gap in the median, and up to 0.5."]}, "run_times": {"this_calculation": ["r²SCAN+D4 single point (2 atoms, 5×5×5 k-mesh, spin-polarised): 7 s on 4 vCPUs (Intel Xeon).", "r²SCAN+D4 relaxation, 2 runs (2 atoms): 11 s (7×7×7 k-mesh, 2 steps) and 15 s (5×5×5 k-mesh, 4 steps) on 4 vCPUs (Intel Xeon).", "r²SCAN+D4 single point with band energies, 2 runs (2 atoms, 5×5×5 k-mesh): 4 s (bands at 29 k-points) and 10 s (bands at 2 k-points) on 4 vCPUs (Intel Xeon).", "Together these used 3.1 vCPU-minutes."]}}